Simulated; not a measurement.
{"material": "amorphous SiO₂/largely crystalline HfO₂ with an oxide layer of 50% Ba and 50% V", "family": "dipole layers between amorphous silica and largely crystalline hafnia", "design": {"dopant": "Ba", "codopant": "V", "share": 50}, "added_cations_1e14_per_cm2": {"Ba": 3.63, "V": 3.63}, "method": "Learned potentials made this structure. NEP89 quenched the two films, and PET-MAD relaxed them, and then, with every mass set to 25 u, melted the middle of the stack at 5000 K, held it at 3200 K for 4.5 ps, cooled it to 1400 K in 9 ps and then to 100 K, and relaxed it. r²SCAN at 500 eV (PAW, Γ point, dipole correction) then relaxed it for up to 12 steps, towards 0.12 eV/Å. Atoms tagged 0 stayed where the potentials put them, and those tagged 2 moved as one body. The undoped stacks' and crystalline oxides' values were calculated beforehand in the DFT code, with the same PAW files. A threshold shift is the vacuum step of a blank, which is the same stack with a layer of HfO₂, less this stack's.", "check_against_measurements": "This method missed its check: for six elements, differences between mean shifts were 0.32 V off, where 0.25 was allowed and predicting no change gives 0.44. That supports a large change's direction, and not its size. The other quantities are unchecked. No measured shift was compared for Ba. No measured shift was compared for V.", "limits": "There is no silicon channel, gate metal or fixed charge, and the layer was put at the interface by hand. The potentials have no explicit long-range electrostatics. PET-MAD's energies favour large dipoles more than r²SCAN's do, so it probably exaggerates differences between layers. The slab's free faces can set its gap. The melt's height is fixed by an assumed volume for each oxide, which the added thickness mostly repeats.", "note": "This is one small glass. Its step scatters from glass to glass by 0.6 to 1.2 V, depending on the layer, so only the mean of many is a prediction. A state's shares are as the DFT code divides it among the atoms, and another division would give other shares.", "zero_of_the_shifts": "The blank only adds HfO₂ to HfO₂, which should shift nothing, yet its vacuum step lies 0.26 ± 0.05 V from that of the stack with no layer, for an unknown cause. So the zero of these shifts is unsure by about that much, and those from the blank were mostly more negative than the measured ones.", "threshold_shift_of_all_cells_V": {"mean": -0.621, "standard_error": 0.083, "cells": 127, "mean_from_the_stack_with_no_layer": -0.362}, "r2SCAN": {"vacuum_step_hafnia_less_silica_eV": -1.589, "slab_gap_eV": 2.719, "highest_filled_state_shares": {"Si": 0.05, "O": 0.94, "Hf": 0.0, "V": 0.0, "Ba": 0.01}, "lowest_empty_state_shares": {"Si": 0.0, "O": 0.27, "Hf": 0.03, "V": 0.69, "Ba": 0.0}, "threshold_shift_V": -0.027, "largest_force_left_eV_per_angstrom": 0.153, "dopants": {"Ba": {"effective_coordination_number": 4.84, "oxygen_bond_angstrom": 2.692, "share_of_its_oxygens_on_Si": 0.35, "share_of_its_oxygens_on_Hf": 0.35}, "V": {"effective_coordination_number": 3.82, "oxygen_bond_angstrom": 1.706, "share_of_its_oxygens_on_Si": 0.07, "share_of_its_oxygens_on_Hf": 0.47}}, "Si_O_Si_bridges": 46, "oxygens_on_one_Si": 4, "O_O_bonds": 0}, "structure_from_the_learned_potentials": {"cell_angstrom": [10.5, 10.5, 30.0], "elements": "Si O Si O O O O O O Si O O O O Si Si O Si O Si O O O O Si O Si Si O O Si O O Si Si Si O O O Si O Si O O O Si Si Si Si O O O O O O O O O O O Si Si O O Si O O Si O O O O Hf O O O O O O O O O O O Hf Hf Hf O Hf O O O O O Hf Hf O O Hf O Hf O O O Hf O O O O Hf Hf O O Hf O O O O Hf Hf O O Hf Hf O O Hf O O Hf O O O Hf Hf O O O Hf O Hf O Hf O O O V V Ba O O O Ba O V O Ba O O O V O O O O Ba", "tags": "1110101011001010111000011000011000001001101011011110011011100010000111001111212221121112122211122121222212112221222121112112111221111221122122221111111111111111111111", "positions_angstrom": [[5.163, 10.179, 12.871], [10.473, 0.63, 10.269], [2.684, 8.848, 11.536], [9.895, 1.526, 6.258], [7.074, 1.908, 10.72], [2.95, 8.216, 5.536], [4.029, 9.08, 12.421], [3.954, 6.67, 8.96], [9.267, 3.213, 11.989], [0.112, 0.072, 11.789], [7.539, 0.433, 5.489], [5.524, 9.154, 5.461], [2.042, 7.353, 11.683], [8.316, 4.594, 7.901], [7.872, 9.329, 11.513], [4.426, 3.384, 8.784], [1.065, 3.775, 13.319], [7.149, 4.922, 8.937], [1.26, 2.663, 10.793], [0.412, 2.685, 6.801], [1.203, 8.597, 7.447], [1.874, 0.763, 8.425], [1.94, 2.366, 6.384], [6.923, 6.49, 9.167], [6.405, 7.107, 10.589], [10.326, 4.081, 6.236], [7.068, 9.426, 5.931], [8.041, 10.284, 8.53], [0.317, 2.795, 8.43], [5.546, 8.412, 10.074], [0.399, 2.868, 12.206], [9.375, 7.399, 7.481], [2.1, 6.208, 7.03], [9.219, 7.242, 5.864], [4.06, 9.236, 6.19], [2.875, 1.327, 7.235], [0.223, 1.324, 12.835], [3.12, 4.274, 8.455], [8.546, 5.795, 5.539], [7.774, 3.247, 11.41], [6.695, 9.852, 12.492], [1.636, 7.568, 6.257], [7.692, 7.734, 11.397], [5.764, 4.244, 8.43], [7.718, 4.426, 10.355], [5.614, 2.274, 11.403], [8.265, 1.59, 6.366], [4.226, 8.256, 9.178], [0.756, 6.833, 10.674], [4.563, 2.951, 10.366], [7.757, 10.014, 10.064], [0.289, 7.352, 5.331], [3.415, 0.221, 6.191], [10.215, 6.113, 11.571], [3.046, 9.031, 9.977], [9.588, 9.929, 8.195], [5.533, 6.17, 11.511], [4.816, 1.111, 12.169], [9.328, 9.666, 12.161], [7.849, 1.303, 7.945], [10.303, 8.498, 8.244], [2.657, 5.803, 8.505], [1.481, 5.887, 9.581], [7.112, 9.356, 7.563], [8.732, 4.411, 6.357], [4.313, 8.902, 7.741], [8.168, 8.371, 5.329], [0.915, 1.703, 9.47], [1.533, 9.86, 11.992], [0.117, 8.083, 9.795], [4.19, 2.051, 7.881], [7.878, 3.098, 5.865], [4.185, 9.836, 19.158], [4.328, 9.564, 17.094], [3.503, 2.232, 16.397], [7.571, 4.807, 17.204], [0.72, 4.254, 24.67], [4.131, 7.701, 15.084], [4.221, 4.255, 24.67], [0.721, 9.504, 24.67], [9.473, 1.845, 22.66], [5.979, 5.753, 19.111], [2.471, 0.698, 18.992], [7.721, 9.503, 24.669], [7.641, 9.933, 19.305], [4.09, 4.708, 19.299], [5.979, 7.261, 20.531], [4.222, 9.503, 24.67], [2.466, 7.376, 20.524], [5.972, 9.82, 22.85], [5.97, 1.847, 22.661], [9.472, 9.82, 22.849], [9.388, 7.713, 15.951], [7.906, 9.683, 17.143], [0.748, 4.62, 19.494], [2.47, 8.353, 24.241], [4.218, 7.063, 24.608], [9.607, 3.438, 18.96], [9.472, 3.104, 24.242], [2.41, 5.942, 19.091], [4.222, 5.688, 23.14], [7.724, 4.254, 24.671], [7.724, 7.062, 24.61], [4.223, 1.813, 24.617], [9.504, 7.317, 20.568], [2.471, 4.572, 22.852], [6.025, 8.538, 18.931], [4.183, 0.684, 20.943], [9.472, 4.568, 22.848], [5.972, 3.103, 24.243], [9.472, 8.352, 24.241], [7.552, 3.173, 20.409], [0.722, 7.062, 24.614], [4.223, 0.441, 23.144], [2.466, 7.099, 22.656], [4.204, 5.967, 20.976], [0.722, 1.813, 24.616], [2.376, 3.459, 18.983], [7.924, 4.747, 19.205], [0.805, 9.972, 19.25], [2.473, 1.851, 22.662], [2.424, 8.7, 18.951], [9.437, 2.044, 20.512], [2.472, 3.105, 24.245], [7.79, 8.464, 20.711], [0.718, 5.96, 21.043], [2.476, 2.06, 20.523], [5.973, 4.571, 22.852], [5.972, 7.096, 22.658], [5.854, 1.995, 20.497], [7.784, 5.933, 20.963], [9.426, 0.58, 19.152], [4.221, 3.265, 20.777], [7.723, 0.438, 23.143], [0.721, 5.69, 23.14], [7.668, 0.719, 21.006], [4.258, 4.775, 17.023], [7.722, 1.812, 24.612], [0.723, 0.44, 23.143], [0.71, 3.206, 20.907], [7.724, 5.687, 23.141], [9.475, 7.096, 22.658], [5.972, 8.353, 24.24], [2.473, 9.824, 22.853], [9.581, 5.934, 19.071], [5.32, 3.019, 18.554], [4.764, 3.161, 16.872], [7.43, 4.139, 15.612], [4.15, 5.6, 13.261], [4.243, 8.458, 20.692], [5.966, 0.561, 19.067], [0.675, 8.508, 20.731], [1.101, 1.654, 15.47], [6.397, 3.373, 12.409], [3.868, 9.35, 15.45], [7.022, 5.476, 14.679], [9.724, 5.838, 13.829], [6.053, 2.989, 15.67], [0.753, 0.706, 20.948], [2.365, 9.908, 15.093], [9.449, 8.954, 17.048], [9.558, 8.523, 18.769], [5.076, 10.27, 14.475], [8.894, 3.546, 15.136], [0.288, 10.038, 17.045], [6.246, 7.285, 16.661]]}, "structure_after_r2SCAN": {"cell_angstrom": [10.5, 10.5, 30.0], "elements": "Si O Si O O O O O O Si O O O O Si Si O Si O Si O O O O Si O Si Si O O Si O O Si Si Si O O O Si O Si O O O Si Si Si Si O O O O O O O O O O O Si Si O O Si O O Si O O O O Hf O O O O O O O O O O O Hf Hf Hf O Hf O O O O O Hf Hf O O Hf O Hf O O O Hf O O O O Hf Hf O O Hf O O O O Hf Hf O O Hf Hf O O Hf O O Hf O O O Hf Hf O O O Hf O Hf O Hf O O O V V Ba O O O Ba O V O Ba O O O V O O O O Ba", "tags": "1110101011001010111000011000011000001001101011011110011011100010000111001111212221121112122211122121222212112221222121112112111221111221122122221111111111111111111111", "positions_angstrom": [[5.021, 10.151, 12.88], [10.371, 0.69, 10.257], [2.574, 8.838, 11.454], [9.895, 1.526, 6.258], [6.985, 1.819, 10.657], [2.95, 8.216, 5.536], [3.912, 9.09, 12.319], [3.954, 6.67, 8.96], [9.25, 3.108, 11.91], [0.019, 0.104, 11.773], [7.539, 0.433, 5.489], [5.524, 9.154, 5.461], [1.954, 7.338, 11.628], [8.316, 4.594, 7.901], [7.764, 9.336, 11.535], [4.426, 3.384, 8.784], [1.037, 3.864, 13.2], [7.151, 4.912, 8.949], [1.298, 2.618, 10.789], [0.412, 2.685, 6.801], [1.203, 8.597, 7.447], [1.874, 0.763, 8.425], [1.94, 2.366, 6.384], [6.928, 6.471, 9.241], [6.317, 7.065, 10.642], [10.326, 4.081, 6.236], [7.068, 9.426, 5.931], [8.041, 10.284, 8.53], [0.317, 2.795, 8.43], [5.504, 8.395, 10.099], [0.396, 2.856, 12.179], [9.375, 7.399, 7.481], [2.1, 6.208, 7.03], [9.219, 7.242, 5.864], [4.06, 9.236, 6.19], [2.875, 1.327, 7.235], [0.218, 1.326, 12.844], [3.12, 4.274, 8.455], [8.546, 5.795, 5.539], [7.754, 3.116, 11.346], [6.572, 9.858, 12.513], [1.636, 7.568, 6.257], [7.589, 7.723, 11.494], [5.764, 4.244, 8.43], [7.694, 4.344, 10.35], [5.569, 2.228, 11.411], [8.265, 1.59, 6.366], [4.205, 8.254, 9.172], [0.687, 6.798, 10.626], [4.542, 2.958, 10.378], [7.718, 9.952, 10.053], [0.289, 7.352, 5.331], [3.415, 0.221, 6.191], [10.151, 6.031, 11.475], [2.973, 8.999, 9.905], [9.588, 9.929, 8.195], [5.434, 6.112, 11.524], [4.729, 1.12, 12.213], [9.21, 9.737, 12.183], [7.849, 1.303, 7.945], [10.303, 8.498, 8.244], [2.657, 5.803, 8.505], [1.469, 5.867, 9.563], [7.112, 9.356, 7.563], [8.732, 4.411, 6.357], [4.313, 8.902, 7.741], [8.168, 8.371, 5.329], [0.901, 1.694, 9.465], [1.411, 9.836, 11.867], [0.075, 8.074, 9.789], [4.19, 2.051, 7.881], [7.878, 3.098, 5.865], [3.264, 9.41, 18.906], [3.476, 9.159, 16.841], [3.234, 1.614, 16.468], [6.739, 4.485, 16.909], [-0.226, 3.801, 24.371], [3.547, 7.485, 14.706], [3.276, 3.802, 24.371], [-0.224, 9.051, 24.372], [8.528, 1.392, 22.362], [5.02, 5.416, 18.8], [1.518, 0.284, 18.652], [6.776, 9.05, 24.371], [6.674, 9.526, 19.001], [3.147, 4.302, 18.947], [5.04, 6.843, 20.249], [3.277, 9.05, 24.371], [1.528, 6.921, 20.232], [5.027, 9.367, 22.552], [5.024, 1.394, 22.362], [8.527, 9.367, 22.551], [8.57, 7.424, 15.626], [7.011, 9.26, 16.905], [-0.232, 4.167, 19.174], [1.525, 7.9, 23.942], [3.273, 6.61, 24.309], [8.621, 2.958, 18.676], [8.527, 2.65, 23.944], [1.473, 5.503, 18.77], [3.276, 5.235, 22.841], [6.778, 3.801, 24.372], [6.778, 6.608, 24.312], [3.278, 1.36, 24.318], [8.568, 6.846, 20.255], [1.526, 4.119, 22.553], [5.058, 8.172, 18.684], [3.243, 0.254, 20.645], [8.527, 4.114, 22.549], [5.026, 2.65, 23.945], [8.527, 7.899, 23.942], [6.699, 2.74, 20.323], [-0.224, 6.608, 24.315], [3.278, -0.012, 22.846], [1.52, 6.646, 22.358], [3.254, 5.505, 20.663], [-0.223, 1.36, 24.317], [1.411, 3.016, 18.614], [6.88, 4.232, 18.957], [-0.123, 9.511, 18.986], [1.528, 1.398, 22.363], [1.515, 8.272, 18.688], [8.51, 1.594, 20.233], [1.526, 2.652, 23.946], [6.888, 8.012, 20.357], [-0.215, 5.495, 20.729], [1.54, 1.619, 20.196], [5.028, 4.118, 22.553], [5.027, 6.643, 22.36], [4.983, 1.581, 20.223], [6.804, 5.481, 20.674], [8.494, 0.098, 18.897], [3.301, 2.803, 20.329], [6.778, -0.015, 22.844], [-0.224, 5.237, 22.842], [6.716, 0.257, 20.712], [3.5, 4.248, 16.778], [6.776, 1.358, 24.314], [-0.222, -0.013, 22.845], [-0.216, 2.761, 20.586], [6.778, 5.234, 22.842], [8.53, 6.643, 22.36], [5.026, 7.9, 23.941], [1.527, 9.371, 22.554], [8.576, 5.441, 18.798], [4.982, 2.808, 18.36], [4.355, 2.768, 16.669], [6.803, 3.924, 15.278], [3.537, 5.407, 12.889], [3.297, 8.014, 20.436], [5.025, 0.196, 18.763], [-0.264, 8.043, 20.46], [0.748, 1.277, 15.68], [6.441, 3.259, 12.406], [3.346, 9.118, 15.142], [6.346, 5.296, 14.435], [8.984, 5.789, 13.495], [5.481, 2.666, 15.315], [-0.157, 0.257, 20.659], [1.892, 9.738, 14.685], [8.601, 8.612, 16.762], [8.762, 8.027, 18.416], [4.763, 10.076, 14.47], [8.346, 3.504, 14.885], [-0.548, 9.696, 16.787], [5.46, 6.889, 16.417]]}, "run_times": ["melt and quench of 2 cells with the learned potential PET-MAD, 64 runs (166 atoms): 2,913 to 5,235 s each on 4 vCPUs (AMD EPYC, Intel Xeon).", "r²SCAN relaxation, 128 runs (166 atoms): 122 to 1,188 s each on 16 vCPUs (AMD EPYC, Intel Xeon).", "HSE06 single point, 4 runs (166 atoms): 581 to 1,053 s each on 16 vCPUs (AMD EPYC)."]}